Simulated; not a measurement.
{"property": "capture of carriers at a defect's level", "host": "β-Si₃N₄", "formula": "Si3N4", "space_group": "P6_3/m", "defect": "an interstitial N", "symbol": "N_i", "level": "(+1/0)", "series": ["Capture at the levels of N_i in β-Si₃N₄", "Capture at the (+1/0) level of N_i in β-Si₃N₄, alone and with a neighbouring defect", "Capture at the (+1/0) level of interstitials in β-Si₃N₄", "Capture at the (+1/0) level of interstitial N, in several hosts"], "method": "Every value is calculated by DFT, and not measured, in our plane-wave PAW DFT code. Each is under its method's name: the screened hybrid HSE06; DD-r²SCAN, which is r²SCAN with a share of 1/ε∞ = 0.248 of unscreened exact exchange; the middle-range hybrid HISS; or plain r²SCAN, whose gap is too narrow. The cell has 168 sites, on r²SCAN's lattice, with one mean-value k-point and smooth cutoffs centred on 480 eV (HSE06 and HISS) and 510 eV (DD-r²SCAN and r²SCAN). Each charge's start came from a search of many sites, shapes and spins in r²SCAN and HSE06. HSE06 relaxed those starts. To find two states that a downhill path joins, one charge's structure is then given the other charge and relaxed. Each method relaxed both states at those spins, and followed each along the line through the minima, with closed shells kept unpolarised. Lower electronic states were searched for at both minima's structures, and not at the other points. The points take a looser SCF tolerance than the default, which moved a test's energy by under 0.2 meV. Where the carrier leaves its orbital on the defect, the difference of the two curves is extended as a straight line. Levels have Kumagai and Oba's correction (Phys. Rev. B 89, 195205), and count from that method's own band edges. The ions beyond the cell are added, as a second vibration that a point charge displaces, to the relaxation energies, Huang–Rhys factors, light, barriers and cross-sections. Cross-sections follow Alkauskas, Yan and Van de Walle (Phys. Rev. B 90, 075202), on each method's anharmonic curves. All take HSE06's electron–phonon coupling with the bands within 26 meV of the edge, uncorrected for the cell's charge, and a point charge's Sommerfeld factor at HSE06's harmonic mean mass. That analysis is by our own code. There is no spin–orbit coupling, dispersion term, vibrational entropy or narrowing of the gap by vibrations.", "lab_check": {"result": "This kind missed most of the marks that were set before it was compared with measurements. Only its levels passed. The figures are HSE06's, mostly for Si, Ge and GaN, and no gate oxide or silicon nitride was checked.", "levels": "Passed in HSE06 and DD-r²SCAN, and missed in the other two. 55 of 57 were found, and missed by 0.13 eV on average (10% of the gap), and by up to 0.67. DD-r²SCAN's missed by 0.13, HISS's by 0.18 and r²SCAN's by 0.28. Differences within a host missed by 0.14 eV, which is 90% of their mean size, though those over 0.2 eV had the right sign in 93% of pairs. The only three in oxides (Ga₂O₃ and ZnO) were all about 0.4 eV too shallow (34 to 71% of their depth). HSE06's gaps of GaN and AlN are 8% too narrow, and the other hybrids' 5 to 16% too wide. Oxides' gaps may be further off.", "relaxation_energies": "Missed. 20 were too large by 0.17 eV on average (53% of the measured mean), as an offset and not a factor, and the other hybrids' were larger still. In GaN about 0.07 eV of that comes from how the measured ones are defined. Changes within a host were good to 28%, and those over 0.1 eV had the right sign in 96% of pairs. Ten phonon energies were 37% too low, largely as they leave out the ions beyond the cell.", "light": "Missed. All 16 energies were too low, by 0.45 eV on average (17%; DD-r²SCAN's missed by 12% and HISS's by 11%) and by up to 1.3 in ZnO, though changes over 0.2 eV within a host all had the right sign. Ten widths in GaN were within 11% on average, but their order was unreliable.", "cross_sections": "Missed badly. 30 of 44 got a value. The 16 that release under three times their relaxation energy were off by a median factor of 10, and by up to 10⁵. The other 14 were off by a median factor of about 6,000, and by up to 10¹⁰ or more, nearly all too low, as were all 7 at attractive centres.", "barriers": "Missed. The cross-sections' own had a value for only 11, which missed by 0.02 eV on average, or as much as their size. Of the 16 classical barriers on the curves, 8 were under 0.1 eV, and the rest were 0.12 to 2.3 eV. So a high barrier or a small cross-section here doesn't show that the real capture is slow."}, "known_error": "A random sample, of 69 levels of 25 defects, was repeated in HSE06 in a cell about twice as large, at one k-point. In gaps over 2 eV the levels moved by 0.3% of the gap on average, the relaxation energies by 1.5% of their mean and the barriers by 5% of theirs. In narrower gaps those were 1.3%, 7% and 27%, the last mostly in a few cases. Cross-sections typically moved under twofold, but at worst by over 10⁵ (in Ge). By the later, fuller set of those repeats, about one in nine distances between the minima, and one in seven Huang–Rhys factors, moved by 10% or more. Searching 26 crossings in all coordinates changed their barriers by about 20% of their mean, and lowered 5 by over 0.1 eV. In a small cell, VASP's HSE06 repeated 172 sums of the two relaxation energies to 0.3% of their mean in the wider gaps, and to 0.5% in the narrower. In one more it ended in another electronic state, and was 55% higher. A barrier that rests on an extended curve is rough. Searching 47 defects again, with three times the random moves, found a state that was over 0.1 eV lower at 5 of their 154 stable charges (3%), all in oxides.", "definitions": "Q is the mass-weighted distance along the straight line from the higher charge's minimum (x = 0) to the lower's (x = 1). A charge's relaxation energy is its energy at the other's structure above its own minimum. Its phonon energy is from the cell's curvature along Q about that minimum, and its Huang–Rhys factor counts the phonons in its relaxation. A barrier on the curves is the least classical energy at which the two states meet, with the carrier at its band's edge. Tunnelling or a crossing off the line can make a real activation energy far lower, and a repulsive centre's field adds to it. Marcus's is (released − λ)²/4λ, for the mean relaxation energy λ, where the two are within twofold. A capture is inverted if it releases more than the final charge's relaxation energy. Light's energies are vertical ones, between the level and that band's edge. They're given where they lie in the gap and both charges keep the carrier on the defect, and don't show that it glows. A width is at half height, for a Gaussian. It takes one vibration along the line for all those in the cell, and so is narrower than they would give wherever soft and stiff ones both take part. A cross-section is for direct capture by many phonons alone, into one final structure, and is the coefficient over √(3kT/m), with the density-of-states mass. It leaves out capture through excited or hydrogen-like states, other vibrations, Auger capture and light, so a real one can be far larger. The carrier is taken to be in its band, though many oxides trap holes by themselves. A host's atom between the sites, with an empty site beside it, has sometimes just swung aside by about 1 Å, with its bonds whole. A small v is a vacancy.", "band_gap_eV": {"HSE06": 5.77, "DD-r²SCAN": 6.95, "HISS": 6.62, "r²SCAN": 4.99}, "level_above_valence_band_eV": {"HSE06": 1.17, "DD-r²SCAN": 1.6, "HISS": 1.56, "r²SCAN": 0.58}, "distance_between_the_minima_u½Å": {"HSE06": 1.15, "DD-r²SCAN": 1.12, "HISS": 1.07, "r²SCAN": 1.79}, "longest_move_of_an_atom_Å": {"HSE06": 0.12, "DD-r²SCAN": 0.12, "HISS": 0.11, "r²SCAN": 0.23}, "part_of_each_relaxation_energy_from_ions_beyond_the_cell_eV": 0.21, "states": [{"charge": 1, "net_spin_μB": 0, "structure_in_HSE06": "One N lies 0.66 Å from a 3-fold site of N, with 1 N at 1.22 Å and 2 Si at 1.78 to 1.87 Å. Of the host's other atoms, these have drawn apart: Si–N from 1.73 to 2.77 Å.", "relaxation_energy_eV": {"HSE06": 1.01, "DD-r²SCAN": 1.08, "HISS": 1.14, "r²SCAN": 0.86}, "phonon_energy_meV": {"HSE06": 72, "DD-r²SCAN": 77, "HISS": 84, "r²SCAN": 40}, "Huang_Rhys_factor": {"HSE06": 13.0, "DD-r²SCAN": 13.0, "HISS": 13.0, "r²SCAN": 18.0}}, {"charge": 0, "net_spin_μB": 1, "structure_in_HSE06": "One N lies 0.78 Å from a 3-fold site of N, with 1 N at 1.30 Å and 2 Si at 1.68 to 1.83 Å. Of the host's other atoms, these have drawn apart: Si–N from 1.73 to 2.73 Å.", "relaxation_energy_eV": {"HSE06": 1.12, "DD-r²SCAN": 1.17, "HISS": 1.22, "r²SCAN": 1.02}, "phonon_energy_meV": {"HSE06": 77, "DD-r²SCAN": 81, "HISS": 87, "r²SCAN": 53}, "Huang_Rhys_factor": {"HSE06": 13.0, "DD-r²SCAN": 13.0, "HISS": 13.0, "r²SCAN": 17.0}}], "electron_capture": {"reaction": "N_i(+1) + e⁻ → N_i(0)", "centre": "attractive", "energy_released_eV": {"HSE06": 4.59, "DD-r²SCAN": 5.36, "HISS": 5.06, "r²SCAN": 4.41}, "barrier_rests_on_an_extended_curve_in": "r²SCAN", "barrier_on_the_curves_eV": {"HSE06": "over 2.5", "DD-r²SCAN": "over 2.5", "HISS": "over 2.5", "r²SCAN": "over 2.5"}, "Marcus's_barrier_eV": {"HSE06": "over 2.5", "DD-r²SCAN": "over 2.5", "HISS": "over 2.5", "r²SCAN": "over 2.5"}, "emitted_light_eV": {"HSE06": 3.48, "DD-r²SCAN": 4.18, "HISS": 3.85, "r²SCAN": 3.38}, "its_width_at_0_K_eV": {"HSE06": 0.73, "DD-r²SCAN": 0.77, "HISS": 0.8, "r²SCAN": 0.56}, "absorbed_light_that_frees_the_carrier_eV": {"HSE06": 5.61, "DD-r²SCAN": 6.43, "HISS": 6.2}, "doubts_on_the_cross_section": "In HSE06 the capture releases over three times its relaxation energy, where one vibration gives far too little, and other routes usually take over. The coupling along the line is very weak, as it is where symmetry forbids it, so other vibrations, or a band just past the edge, may carry the capture. An attractive centre often captures much faster through its hydrogen-like states.", "direct_multiphonon_cross_section_at_300_K_cm²": {"HSE06": "under 1e-24", "DD-r²SCAN": "under 1e-24", "HISS": "under 1e-24", "r²SCAN": "under 1e-24"}, "in_HSE06": {"coupling_eV_per_u½Å": 0.0023, "coupling_taken_at": "N_i(0)", "Sommerfeld_factor_at_300_K": 14.0}}, "hole_capture": {"reaction": "N_i(0) + h⁺ → N_i(+1)", "centre": "neutral", "energy_released_eV": {"HSE06": 1.17, "DD-r²SCAN": 1.6, "HISS": 1.56, "r²SCAN": 0.58}, "barrier_on_the_curves_eV": {"HSE06": 0.01, "DD-r²SCAN": 0.08, "HISS": 0.04, "r²SCAN": 0.03}, "Marcus's_barrier_eV": {"HSE06": 0.0, "DD-r²SCAN": 0.05, "HISS": 0.03, "r²SCAN": 0.03}, "emitted_light_eV": {"HSE06": 0.16, "DD-r²SCAN": 0.52, "HISS": 0.42}, "absorbed_light_that_frees_the_carrier_eV": {"HSE06": 2.29, "DD-r²SCAN": 2.77, "HISS": 2.78, "r²SCAN": 1.6}, "doubts_on_the_cross_section": "The coupling along the line is very weak, as it is where symmetry forbids it, so other vibrations, or a band just past the edge, may carry the capture.", "direct_multiphonon_cross_section_at_300_K_cm²": {"HSE06": 2.7e-17, "DD-r²SCAN": 8.7e-18, "HISS": 1.2e-17, "r²SCAN": 3.8e-17}, "its_range_among_the_hybrids_in_decades": 0.5, "in_HSE06": {"coupling_eV_per_u½Å": 0.0033, "coupling_taken_at": "N_i(+1)", "Sommerfeld_factor_at_300_K": 1.0, "coefficient_at_300_K_cm³_per_s": 3.1e-10, "cross_section_cm²": {"150 K": 3.8e-17, "450 K": 2.1e-17}, "its_activation_energy_near_300_K_eV": -0.01}}, "agreement_between_methods": {"the_level_lies": {"in the gap's lower half": "HSE06, DD-r²SCAN, HISS and r²SCAN"}, "the_lower_barrier_on_the_curves_is": {"the hole's": "HSE06, DD-r²SCAN, HISS and r²SCAN"}, "the_electron's_capture_is": {"inverted": "HSE06, DD-r²SCAN, HISS and r²SCAN"}, "the_hole's_capture_is": {"inverted": "HSE06, DD-r²SCAN and HISS", "not inverted": "r²SCAN"}, "range_of_λ_among_the_hybrids_as_percent_of_its_mean": 10}, "atoms_in_HSE06": {"orbital_that_takes_the_carrier": "By Löwdin's projections at x = 0.5 and one k-point, which can make like atoms differ, it has 41% on N1 (mostly p) and 38% on N2 (mostly p), and 1% on the half of the atoms that is furthest from the defect.", "bonds_and_near_distances_that_change_most_Å_from_+1_to_0": ["Si2–N2 1.867 → 1.747", "Si1–N1 1.776 → 1.680", "N1–N2 1.222 → 1.305", "Si3–N2 1.762 → 1.703", "Si2–N1 1.871 → 1.825", "Si2–N4 1.723 → 1.756"], "columns": "atom | place at x = 0, in Å from the defect's middle | move to x = 1, in Å | moments at x = 0 and 1, in μB | Bader charges likewise", "nearest_atoms": ["N1 | 0.00 0.00 0.00 | -0.07 0.10 0.00 | 0.00 0.39 | -0.87 -1.18", "N2 | 0.52 -1.10 0.00 | -0.05 0.02 0.00 | 0.00 0.33 | -0.92 -1.30", "Si1 | 0.62 1.67 0.00 | -0.02 -0.02 0.00 | 0.00 0.06 | 3.18 3.20", "Si2 | -1.33 -1.31 0.00 | 0.07 0.03 0.00 | 0.00 0.03 | 3.21 3.22", "N3 | -0.97 2.22 0.00 | 0.01 0.10 0.00 | 0.00 0.01 | -2.39 -2.39", "Si3 | 2.15 -1.78 0.00 | -0.11 0.04 0.00 | 0.00 0.03 | 3.19 3.20", "N4 | -1.20 -3.03 0.00 | 0.00 -0.01 0.00 | 0.00 0.00 | -2.39 -2.39"]}, "curves_in_HSE06": {"columns": "x | Q in u½Å | the cell's energy in eV above its own minimum, of N_i(+1) | of N_i(0). Brackets mark a point that the curve leaves out, as one charge's electrons are changing their state there or before it, and a dash one that wasn't obtained.", "points": ["-1.73 | -1.99 | 2.607 | 6.497", "-1.28 | -1.47 | 1.405 | 4.584", "-0.84 | -0.97 | 0.604 | 3.030", "-0.41 | -0.48 | 0.143 | 1.797", "0.00 | 0.00 | 0.000 | 0.911", "0.25 | 0.29 | 0.052 | 0.516", "0.50 | 0.58 | 0.205 | 0.231", "0.75 | 0.87 | 0.458 | 0.058", "1.00 | 1.15 | 0.808 | 0.000", "1.39 | 1.60 | 1.530 | 0.143", "1.79 | 2.07 | (2.433) | 0.606", "2.20 | 2.54 | (3.407) | 1.407", "2.62 | 3.02 | – | 2.607"]}, "host_crystal": {"primitive_cell_Å": ["0.0000 0.0000 -2.9061", "3.8027 -6.5865 0.0000", "-7.6055 0.0000 0.0000"], "supercell_matrix": [[0, 2, 1], [0, 1, -1], [-4, -1, 0]], "nearest_image_Å": 13.2, "means_over_directions_in_r²SCAN": {"optical_permittivity": 4.02, "static_permittivity": 7.75, "mean_longitudinal_optical_phonon_meV": 130}, "masses_of_one_band_and_valley_in_HSE06": {"electron": {"density_of_states": 0.71, "harmonic_mean": 0.47}, "hole": {"density_of_states": 1.0, "harmonic_mean": 0.96}}}, "run_times": ["HSE06 relaxation and search for lower electronic states in our DFT code, 3 runs (169 atoms): 16 to 17 s each on one H200.", "HSE06 in our DFT code: both charges' relaxations, the points of both curves, and the searches for lower electronic states (169 atoms): 106 s on one H200.", "HSE06 relaxation of the perfect supercell, and band edges in the primitive cell, in our DFT code (168 atoms): 27 s on one H200.", "HSE06 electron–phonon couplings with the band edges in our DFT code (169 atoms): 78 s on one H200.", "DD-r²SCAN in our DFT code: both charges' relaxations, the points of both curves, and the searches for lower electronic states (169 atoms): 146 s on one H200.", "DD-r²SCAN relaxation of the perfect supercell, and band edges in the primitive cell, in our DFT code (168 atoms): 17 s on one H200.", "HISS in our DFT code: both charges' relaxations, the points of both curves, and the searches for lower electronic states (169 atoms): 151 s on one H200.", "HISS relaxation of the perfect supercell, and band edges in the primitive cell, in our DFT code (168 atoms): 37 s on one H200.", "r²SCAN in our DFT code: both charges' relaxations, the points of both curves, and the searches for lower electronic states (169 atoms): 806 s on 32 vCPUs (Intel Xeon).", "r²SCAN relaxation of the perfect supercell, and band edges in the primitive cell, in our DFT code (168 atoms): 12 s on 32 vCPUs (AMD EPYC)."]}